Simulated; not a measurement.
{"formula": "Ti5Ru", "space_group": "P6_3/mmc", "property": "plasma frequency and Fermi velocity", "method": {"name": "r²SCAN", "program": "The DFT code and BoltzTraP2 26.3.1", "known_error": "In our tests on 28 metals, its plasma frequencies missed the measured ones by 13% in the median and were mostly too high, most of all in the magnets Fe and FeSn, at 1.7 and 2.6 times the measured."}, "notes": ["BoltzTraP2 interpolated the bands from 549 irreducible k-points. The sums over the Fermi surface are at 300 K, without spin–orbit coupling. The plasma frequency is Drude's, unscreened. All electrons are taken to have one mean free path λ, which isn't calculated. Correlations that make electrons heavier are left out.", "These are the figures of the magnetic order that is given, and can change much with that order."], "caution": "The crystal's structure or ground state is in some doubt; see the notes after the results.", "structure": {"cell": {"a": 5.471, "c": 7.756}, "sites": [["Ti", "4f", "1/3", "2/3", 0.069], ["Ti", "6h", 0.8291, 0.6582, 0.25], ["Ru", "2a", 0, 0, 0]], "relaxed_in": "r²SCAN", "starting_structure": "a calculated one from the Open Quantum Materials Database"}, "values": {"plasma_frequency_eV": 2.14, "rms_fermi_velocity_1e5_m_per_s": 1.74, "resistivity_times_mean_free_path_1e-16_ohm_m2": 20.2, "lowest_plasma_frequency_eV": 2.09, "highest_plasma_frequency_eV": 2.24, "resistivity_times_mean_free_path_along_best_axis_1e-16_ohm_m2": 18.7, "resistivity_times_mean_free_path_along_worst_axis_1e-16_ohm_m2": 21.1, "spin_polarisation_of_current_percent": -14}, "ground_state": {"method": "r²SCAN", "program": "dft", "energy_above_hull_meV_per_atom": 119, "magnetic_order": "ferromagnetic"}, "notes_on_the_results": {"notes": ["The plasma frequency is 2.09 eV in the ab plane and 2.24 along c, with a root mean square of 2.14.", "The resistivity times λ is 21.1 × 10⁻¹⁶ Ω m² in the ab plane and 18.7 along c, with a harmonic mean of 20.2.", "The mean plasma frequency is 1.40 eV for the majority spin and 1.62 eV for the minority spin, which add in squares. In these sums the two spins have 0.42 and 0.55 states per eV and atom, with root-mean-square velocities of 1.72 and 1.74 × 10⁵ m/s. With one relaxation time, the current's spin polarisation is 14%, in favour of the minority spin.", "The remaining notes are on the crystal's structure and ground state.", "Another structure of this formula, one from Alexandria in space group P4/mmm, lies 62 meV per atom below the crystal.", "DFT often gives a metal weak moments that the real one lacks, so this one's may not be real."]}, "run_times": {"this_property": ["r²SCAN single point with band energies, 7 runs (12 atoms, 567 k-points, spin-polarised): from 11 s (bands at 48 k-points) to 30 s (bands at 320 k-points) on 16 vCPUs (AMD EPYC), summing to 2.6 min.", "BoltzTraP2, band interpolation and Boltzmann transport, 4 runs (12 atoms): from 4 s (25 bands, 48 irreducible k-points) to 9 s (23 bands, 549 irreducible k-points) on 4 vCPUs (AMD EPYC), summing to 25 s.", "Together these used 43 vCPU-minutes."]}}